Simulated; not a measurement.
{"formula": "MgMn4O8", "space_group": "R-3m", "property": "electric field gradients and quadrupole couplings", "method": {"name": "r²SCAN+U (U = 1.7 eV on Mn)", "program": "dft", "known_error": "In our tests on 74 crystals, none a known magnet or with a U, 83 quadrupole couplings lay typically 10% from the measured ones, but small ones can be far off, and in four salts with nearly degenerate d orbitals Fe's Mössbauer splittings were mostly 1.6 to 3 times too large."}, "notes": ["The gradients are for atoms at rest. Vzz is the tensor's principal value of largest size. A coupling is the size of eQVzz/h, for the isotope's tabulated quadrupole moment Q (Stone, IAEA, INDC(NDS)-0833, 2021). A site's number counts its element's sites in the structure's order.", "The gradients are those of the magnetic state, whose order, uneven filling of the orbitals or slight distortion can give a site a gradient or an asymmetry that the structure's symmetry forbids. Where it makes a site's atoms differ, the largest is given. An NQR line leaves out the hyperfine field of that order, which would split it.", "The remaining notes are on the crystal's structure and ground state.", "In our tests on oxides of divalent Mn or Ni, the gap in r²SCAN with a U was mostly too narrow, by up to 1.8 eV.", "r²SCAN+U can choose the wrong magnetic order, or give one to a crystal that really has none."], "values": {"sites": {"Mg": {"Vzz_1e21_V_per_m2": 0.72, "asymmetry": 0.0, "isotope": "25Mg", "quadrupole_coupling_size_MHz": 3.49, "highest_NQR_line_MHz": 1.05}, "Mn1": {"Vzz_1e21_V_per_m2": -5.13, "asymmetry": 0.0, "Vzz_axis": "along c", "isotope": "55Mn", "quadrupole_coupling_size_MHz": 41.0, "highest_NQR_line_MHz": 12.3}, "Mn2": {"Vzz_1e21_V_per_m2": 3.51, "asymmetry": 0.16, "Vzz_axis": "at 80° to its shortest bond (to O)", "isotope": "55Mn", "quadrupole_coupling_size_MHz": 28.0, "highest_NQR_line_MHz": 8.36}, "O1": {"Vzz_1e21_V_per_m2": -3.92, "asymmetry": 0.0, "isotope": "17O", "quadrupole_coupling_size_MHz": 2.43, "highest_NQR_line_MHz": 0.728}, "O2": {"Vzz_1e21_V_per_m2": -5.19, "asymmetry": 0.7, "isotope": "17O", "quadrupole_coupling_size_MHz": 3.21, "highest_NQR_line_MHz": 0.893}}}, "structure": {"cell": {"a": 5.785, "c": 15.413}, "sites": [["Mg", "3a", 0, 0, 0], ["Mn", "3b", 0, 0, 0.5], ["Mn", "9e", 0.5, 0, 0], ["O", "6c", 0, 0, 0.2702], ["O", "18h", 0.155, 0.845, 0.6014]], "relaxed_in": "r²SCAN+U (U = 1.7 eV on Mn)", "starting_structure": "a calculated one from the Materials Project"}, "ground_state": {"method": "r²SCAN+U", "program": "dft", "energy_above_hull_meV_per_atom": 51, "magnetic_order": "ferrimagnetic"}, "notes_on_the_results": {"notes": ["By Löwdin's projections, Mn1's d orbitals hold 5.20 electrons, and dxy + dx²−y² − (dxz + dyz)/2 − dz² is −0.05, with z along the axis of Vzz; Mn2's d orbitals hold 4.99 electrons, and dxy + dx²−y² − (dxz + dyz)/2 − dz² is +0.02, with z along the axis of Vzz. These counts move charge from anions to cations, so they compare only between sites with like neighbours, and to about 0.03 electron. A positive imbalance makes Vzz more positive, but uneven p orbitals, which aren't counted, often outweigh it."]}, "run_times": {"this_property": ["r²SCAN+U single point with electric field gradients (13 atoms, 400 k-points, spin-polarised): 15 s on 16 vCPUs (AMD EPYC).", "r²SCAN+U single point (13 atoms, 400 k-points, spin-polarised): 16 s on 16 vCPUs (AMD EPYC).", "Together these used 8.3 vCPU-minutes."]}}